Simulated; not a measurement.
{"formula": "Mo6ZnSi", "space_group": "Pm-3", "property": "plasma frequency and Fermi velocity", "method": {"name": "r²SCAN", "program": "The DFT code and BoltzTraP2 26.3.1", "known_error": "In our tests on 28 metals, its plasma frequencies missed the measured ones by 13% in the median and were mostly too high, most of all in the magnets Fe and FeSn, at 1.7 and 2.6 times the measured."}, "notes": ["BoltzTraP2 interpolated the bands from 121 irreducible k-points. The sums over the Fermi surface are at 300 K, without spin–orbit coupling. The plasma frequency is Drude's, unscreened. All electrons are taken to have one mean free path λ, which isn't calculated. Correlations that make electrons heavier are left out."], "structure": {"cell": {"a": 4.903}, "sites": [["Mo", "6f", 0.2514, 0, 0.5], ["Zn", "1a", 0, 0, 0], ["Si", "1b", 0.5, 0.5, 0.5]], "relaxed_in": "r²SCAN", "starting_structure": "a calculated one, made by putting other elements into a structure from the Materials Project or the Crystallography Open Database and relaxing it with the learned potential PET-OMat"}, "values": {"plasma_frequency_eV": 4.48, "rms_fermi_velocity_1e5_m_per_s": 5.29, "resistivity_times_mean_free_path_1e-16_ohm_m2": 13.2}, "ground_state": {"method": "r²SCAN", "program": "dft", "energy_above_hull_meV_per_atom": 3, "magnetic_order": "none"}, "notes_on_the_results": {"notes": ["On their own k-mesh, these sums have 0.40 states per eV and atom at the Fermi level."]}, "run_times": {"this_property": ["r²SCAN single point with band energies, 2 runs (8 atoms, 432 k-points): 8 s (bands at 48 k-points) and 12 s (bands at 121 k-points) on 4 vCPUs (AMD EPYC).", "r²SCAN single point with band energies (8 atoms, 432 k-points, bands at 320 k-points): 11 s on 16 vCPUs (AMD EPYC).", "BoltzTraP2, band interpolation and Boltzmann transport, 2 runs (8 atoms, 7 bands): 5 s (48 irreducible k-points) and 5 s (121 irreducible k-points) on 4 vCPUs (AMD EPYC).", "Together these used 4.9 vCPU-minutes."]}}